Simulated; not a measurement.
{"formula": "RbTl2TmI6", "space_group": "R3", "property": "relaxed structure and formation energy", "method": {"name": "r²SCAN+rVV10", "program": "our DFT code"}, "notes": ["A learned potential took the relaxation's first steps, and DFT finished it. No distortion of lower symmetry was looked for, except any that an order of spins or orbitals brings, so the crystal may be unstable against one.", "The hull is built from a list of measured and predicted phases of these elements, in the same method. Most of those were relaxed by a learned potential and then loosely by DFT, which in a few left the potential's cell as it was.", "A label such as Tl1 counts that element's sites, in the structure's order.", "Our list of phases has no other structure of this formula, so none was compared.", "Tm is calculated as trivalent, with its 4f electrons held in the core, so their moment and levels are left out. Its PAW file is pslibrary's, regenerated with an added f projector that was set by agreement with VASP.", "Holding 4f in the core leaves false steps in formation energy from one lanthanide to the next. The energy above the hull mostly cancels these steps. A frozen 4f shell overstates the lanthanides' contraction. In our r²SCAN tests against measured cells, insulators' volumes were typically 2% too large with Pr or Nd and 1 to 2% too small with Dy to Tm, against 0.5% too large with Y, La or Lu. Tm's empty 4f level may really lie below the conduction band, and narrow the gap.", "The gap in r²SCAN+rVV10 is usually too narrow, unless a real 4f level lies inside it."], "values": {"formation_energy_eV_per_atom": -1.233, "energy_above_hull_meV_per_atom": 41, "band_gap_eV": 3.54, "gap_is_direct": false, "least_direct_gap_eV": 3.6, "density_g_per_cm3": 5.16, "volume_Å3_per_atom": 45.87, "magnetic_order_without_4f_moments": "none", "dimensions_of_bonding": 3, "is_polar": true, "nearest_neighbours_Å": {"Tm–I": 2.98, "Tl–I": 3.43, "Rb–I": 3.51}, "neighbours": {"Rb": "6 I (3 at 3.51 and 3 at 3.63 Å) [RbI₆ octahedron, angles 82 to 104°]", "Tl1": "6 I (3 at 3.43 and 3 at 3.55 Å) [TlI₆ octahedron, angles 72 to 103°]", "Tl2": "6 I (3 at 3.48 and 3 at 3.50 Å) [TlI₆ octahedron, angles 72 to 111°]", "Tm": "6 I (3 at 2.98 and 3 at 3.00 Å) [TmI₆ octahedron, angles 87 to 95°]", "I1": "1 Tm at 2.98 Å, 2 Tl at 3.48 and 3.55 Å and 1 Rb at 3.63 Å", "I2": "1 Tm at 3.00 Å, 2 Tl at 3.43 and 3.50 Å and 1 Rb at 3.51 Å"}, "lowest_mixture_of_other_formulas": [{"formula": "TlI", "space_group": "Cmcm", "share_of_atoms": 0.4, "formation_energy_eV_per_atom": -0.724, "structure_is_from": "the Materials Project"}, {"formula": "Rb2TmI5", "space_group": "Pnma", "share_of_atoms": 0.4, "formation_energy_eV_per_atom": -1.663, "structure_is_by_analogy": true}, {"formula": "TmI3", "space_group": "R-3", "share_of_atoms": 0.2, "formation_energy_eV_per_atom": -1.597, "structure_is_by_analogy": true}], "energy_above_that_mixture_meV_per_atom": 41}, "structure": {"cell": {"a": 8.626, "c": 21.354}, "sites": [["Rb", "3a", 0, 0, 0], ["Tl", "3a", 0, 0, 0.198], ["Tl", "3a", 0, 0, 0.7192], ["Tm", "3a", 0, 0, 0.5135], ["I", "9b", 0.0659, 0.3646, 0.1022], ["I", "9b", 0.0615, 0.6748, 0.2658]], "relaxed_in": "r²SCAN+rVV10", "before_relaxation": {"source": "a calculated one from the Alexandria database", "space_group": "R3", "cell": {"a": 8.679, "c": 22.847}, "sites": [["Rb", "3a", 0, 0, 0], ["Tl", "3a", 0, 0, 0.1931], ["Tl", "3a", 0, 0, 0.7055], ["Tm", "3a", 0, 0, 0.5099], ["I", "9b", 0.059, 0.3657, 0.1036], ["I", "9b", 0.0592, 0.6704, 0.258]]}}, "notes_on_the_results": {"notes": ["Through its 6 I, Tl1 shares edges with 3 Tm, and corners with 6 Tl (Tl–I–Tl 113 to 135°). Through its 6 I, Tl2 shares a face with 1 Tm, and corners with 6 Tl (Tl–I–Tl 113 to 135°) and 3 Tm. Through its 6 I, Tm shares a face with 1 Tl, edges with 3 Tl, and corners with 3 Tl. That count leaves out Rb.", "The formation energy is relative to bcc Rb, hcp Tl, hcp Tm (taken without spin, though weak 5d moments would lower that metal by about 25 meV per atom in r²SCAN with 4f frozen) and solid I₂.", "No moments survive from a start with parallel spins.", "The band gap is indirect, from Γ to the zone-boundary point k = (0.5, 0, 0.5). The least direct gap lies at a point near k = (0, 0, 0.2). The calculation leaves out spin–orbit coupling, which may narrow its gap. In our tests on 202 insulators with thallium, it took 0.15 eV off the gap in the median, and up to 1.0. Here k is in the reciprocal axes of the conventional cell.", "A further run with spin–orbit coupling gave no result, since in it the electrons did not reach self-consistency."], "on_the_method": {"known_error": "On compounds with a large volume per atom in our tests, it missed measured formation enthalpies by 0.06 eV per atom and volumes by 1.7% on average. Its competing phases and elements may have used any of our builds. Put on one zero, their energies agreed within 0.13 meV per atom in nine of ten, but about one magnetic run in fifty ended in another state."}}, "run_times": {"relaxation_and_ground_state": ["The learned potential PET-OMat, first guess at the structure, which DFT may not use (10 atoms): 6 s on 4 vCPUs (Intel Xeon).", "Our DFT code, r²SCAN+rVV10 single point (10 atoms, 25 k-points, spin-polarised): 26 s on 4 vCPUs (Intel Xeon).", "Our DFT code, r²SCAN+rVV10 relaxation, 2 runs (10 atoms): 11 s (98 k-points, 2 steps) and 17 s (25 k-points, 7 steps) on 16 vCPUs (Intel Xeon).", "Our DFT code, r²SCAN+rVV10 single point with band energies (10 atoms, 3×3×3 k-mesh, bands at 44 k-points): 13 s on 16 vCPUs (Intel Xeon).", "Our DFT code, r²SCAN+rVV10 single point with band energies, 2 runs (10 atoms, 3×3×3 k-mesh): 20 s (bands at 7 k-points) and 41 s (bands at 25 k-points) on 4 vCPUs (Intel Xeon)."]}}